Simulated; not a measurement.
{"formula": "Ba2Mg3Ag2", "space_group": "C2/m", "property": "relaxed structure and formation energy", "method": {"name": "r²SCAN", "program": "dft", "known_error": "On alloys and other crystals with few anions or none in our tests, it missed measured formation enthalpies by 0.05 eV per atom and volumes by 1.5% on average. Its competing phases and elements may have used any of our builds. Put on one zero, their energies agreed within 0.13 meV per atom in nine of ten, but about one magnetic run in fifty ended in another state."}, "notes": ["DFT took every step of the relaxation. No distortion of lower symmetry was looked for, except any that an order of spins or orbitals brings, so the crystal may be unstable against one.", "The hull is built from a list of measured and predicted phases of these elements, in the same method. Most of those were relaxed by a learned potential and then loosely by DFT, which in a few left the potential's cell as it was.", "In our tests the cohesive energies of 22 transition metals missed by 0.4 eV per atom on average, and a compound carries its elements' errors in proportion.", "The states at the Fermi level are averaged over about 0.1 eV.", "A label such as Mg1 counts that element's sites, in the structure's order.", "The formation energy is relative to bcc Ba, hcp Mg and fcc Ag."], "caution": "Some of these results are doubtful; see the notes after them.", "values": {"formation_energy_eV_per_atom": -0.134, "energy_above_hull_meV_per_atom": 67, "cohesive_energy_eV_per_atom": 2.27, "band_gap_eV": 0.0, "states_at_fermi_level_per_eV_per_atom": 0.58, "unenhanced_sommerfeld_coefficient_mJ_per_K2_per_mol_of_atoms": 1.37, "density_g_per_cm3": 4.38, "volume_Å3_per_atom": 30.48, "magnetic_order": "none", "dimensions_of_bonding": 3, "is_polar": false, "nearest_neighbours_Å": {"Mg–Ag": 2.89, "Ba–Ag": 3.36}, "neighbours": {"Ba": "5 Ag (2 at 3.36, 1 at 3.39 and 2 at 3.58 Å), 7 Mg at 3.76 to 4.25 Å and 3 Ba (1 at 4.14 and 2 at 4.24 Å)", "Mg1": "2 Ag at 2.89 Å (180° apart), 4 Mg at 3.24 Å and 4 Ba at 3.79 Å", "Mg2": "2 Ag at 2.94 Å (102° apart), 4 Mg (2 at 3.24 and 2 at 3.48 Å) and 4 Ba (1 at 3.76 and 3 at 3.82 Å)", "Ag": "3 Mg (1 at 2.89 and 2 at 2.94 Å), 1 Ag at 3.18 Å and 5 Ba (2 at 3.36, 1 at 3.39 and 2 at 3.58 Å)"}, "lowest_mixture_of_other_formulas": [{"formula": "BaMg2Ag", "space_group": "Cmcm", "share_of_atoms": 0.857, "formation_energy_eV_per_atom": -0.19, "structure_is_from": "Alexandria"}, {"formula": "BaAg", "space_group": "Pnma", "share_of_atoms": 0.143, "formation_energy_eV_per_atom": -0.267, "structure_is_from": "the Materials Project"}], "energy_above_that_mixture_meV_per_atom": 67, "lower_form_from_a_second_start": {"space_group": "C2/m", "cell": {"a": 11.428, "b": 5.185, "c": 7.407, "beta": 110.16}, "sites": [["Ba", "4i", 0.3781, 0, 0.6335], ["Mg", "2a", 0, 0, 0], ["Mg", "4i", 0.2921, 0, 0.0981], ["Ag", "4i", 0.0971, 0, 0.7042]]}}, "structure": {"cell": {"a": 11.685, "b": 4.569, "c": 8.029, "beta": 95.5}, "sites": [["Ba", "4i", 0.3694, 0, 0.6566], ["Mg", "2a", 0, 0, 0], ["Mg", "4i", 0.3313, 0, 0.1245], ["Ag", "4i", 0.0805, 0, 0.6712]], "relaxed_in": "r²SCAN", "before_relaxation": {"source": "a calculated one from the Alexandria database", "space_group": "C2/m", "cell": {"a": 11.802, "b": 4.652, "c": 7.963, "beta": 96.58}, "sites": [["Ba", "4i", 0.3708, 0, 0.6571], ["Mg", "2a", 0, 0, 0], ["Mg", "4i", 0.3271, 0, 0.1257], ["Ag", "4i", 0.0827, 0, 0.6738]]}}, "notes_on_the_results": {"notes": ["Started from a learned potential's guess instead, DFT relaxes the crystal into another form, with space group C2/m and 29.42 Å³ per atom, which is 6 meV per atom lower.", "Neighbours in that form: Ba has 5 Ag (1 at 3.43, 2 at 3.51 and 2 at 3.68 Å), 5 Mg at 3.61 to 3.89 Å and 3 Ba (2 at 3.90 and 1 at 3.93 Å). Mg1 has 2 Ag at 2.78 Å (180° apart), 2 Mg at 3.16 Å and 4 Ba at 3.66 Å. Mg2 has 3 Mg (2 at 2.97 and 1 at 3.16 Å), 3 Ag (1 at 3.00 and 2 at 3.03 Å) and 3 Ba (1 at 3.61, 1 at 3.74 and 1 at 3.89 Å) [2 more Mg at 3.75 Å]. Ag has 4 Mg (1 at 2.78, 1 at 3.00 and 2 at 3.03 Å), 1 Ag at 3.07 Å and 5 Ba (1 at 3.43, 2 at 3.51 and 2 at 3.68 Å).", "The other values and the later notes are of the crystal, and not of that form.", "Another structure of this formula, one from Alexandria in space group C2/m too but with its atoms arranged differently, lies 48 meV per atom below the crystal. That structure has a formation energy of −0.182 eV per atom and 29.9 Å³ per atom, and is listed with 7 atoms in its primitive cell. On its own mesh of k-points, that structure's gap is zero in r²SCAN.", "No moments survive from a start with parallel spins."]}, "run_times": {"relaxation_and_ground_state": ["The learned potential PET-MAD, first guess at the structure, which DFT may not use (7 atoms): 11 s on 4 vCPUs (AMD EPYC).", "r²SCAN single point, 10 runs (7 atoms): from 9 s (180 k-points, light settings) to 29 s (200 k-points, spin-polarised, light settings) on 4 vCPUs, summing to 3.0 min.", "r²SCAN single point, 7 runs: from 8 s (7 atoms, 432 k-points) to 90 s (7 atoms, 480 k-points, spin-polarised) on 16 vCPUs, summing to 3.5 min.", "r²SCAN relaxation, 3 runs (7 atoms): from 8 s (200 k-points, 5 steps) to 40 s (200 k-points, spin-polarised, 7 steps) on 16 vCPUs (AMD EPYC), summing to 63 s.", "r²SCAN relaxation (7 atoms, 72 k-points, 4 steps): 8 s on 4 vCPUs (AMD EPYC).", "r²SCAN single point with band energies (7 atoms, 225 k-points, bands at 282 k-points): 16 s on 16 vCPUs (AMD EPYC).", "Together these used 91 vCPU-minutes."]}}